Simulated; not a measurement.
{"formula": "V3Fe2", "space_group": "P4/mmm", "property": "Bader charges", "method": {"name": "r²SCAN, with Bader's analysis of the density", "program": "our DFT code", "known_error": "In our tests on over 100 crystals, our DFT code's and VASP's mean charges of an element differed by 0.01 e in the median, and by about 0.3 e at most, in perchlorates, where our DFT code's match a calculation with all the electrons."}, "notes": ["Sites are numbered by element in the order of the structure's list, and are given only where an element's atoms differ by 0.05 e or more.", "A Bader charge is not an oxidation state: in a salt it's usually smaller, and in an alloy it also counts how the atoms share the space.", "Our own script averages the atoms' charges, and gives any maximum of the density on a bond between two like atoms of a non-metal or metalloid to those atoms.", "Electrons between the atoms, as in an electride, count as an atom's unless the density has a maximum there.", "The remaining notes are on the crystal's structure and ground state.", "r²SCAN puts the magnetic metals Cr, Fe and Co too low in energy beside many of their compounds, so one that has been made can seem unstable, most of all where that element is among its competing phases.", "r²SCAN can give a metal moments that are too large, or that the real one lacks, and can choose the wrong order."], "structure": {"cell": {"a": 2.94, "c": 14.742}, "sites": [["V", "1a", 0, 0, 0], ["V", "1d", 0.5, 0.5, 0.5], ["V", "2g", 0, 0, 0.1998], ["V", "2g", 0, 0, 0.3981], ["Fe", "2h", 0.5, 0.5, 0.1009], ["Fe", "2h", 0.5, 0.5, 0.2996]], "relaxed_in": "r²SCAN", "starting_structure": "a calculated one from the Alexandria database"}, "values": {"mean_charges_e": {"V": 0.55, "Fe": -0.82}, "charges_of_unlike_sites_e": {"V1": 0.8, "V2": 0.11, "V3": 0.8, "V4": 0.39, "Fe1": -0.79, "Fe2": -0.85}, "mean_basin_volumes_Å3": {"V": 11.4, "Fe": 14.7}}, "ground_state": {"method": "r²SCAN", "program": "our DFT code", "energy_above_hull_meV_per_atom": 34, "magnetic_order": "ferrimagnetic"}, "run_times": {"this_property": ["Our DFT code, r²SCAN single point with Bader charges (10 atoms, 676 k-points, spin-polarised): 2.1 min on 4 vCPUs (AMD EPYC)."]}}